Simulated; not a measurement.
{"formula": "TlGaSe2", "space_group": "C2/c", "property": "formation and cohesive energy", "units": {"formation energy": "eV per atom", "cohesive energy": "eV per atom"}, "notes": ["The measured volume is a single paper's, mostly at room temperature, and other papers' can differ from it by 1 or 2%.", "These energies are for 0 K, without zero-point motion, and without spin–orbit coupling unless their method names it.", "The starting structure is a measured one from the Crystallography Open Database, with 32 atoms in the primitive cell.", "A method without structure_from relaxed the crystal itself. Its time sums all of its runs on this crystal, with any search of magnetic orders. A method with structure_from starts from that ground state, whose runs its time leaves out, and so does one with relaxed_again_from, which then relaxes the crystal by its own method. Runs on elements and free atoms, which many crystals share, are mostly left out too. Machines differ, so like runs' times can differ severalfold. K-points are counted before symmetry."], "caution": "Some of these results are doubtful; see the notes after them.", "calculated": {"the local density approximation": [{"method": "LDA", "program": "our DFT code", "notes": ["Its PAW files were made for PBE, and in tests two programs' LDA formation energies typically differed by 0.01 eV per atom, and by 0.02 in oxides."], "values": {"formation energy": -0.505}, "volume_above_measured_percent": -6.3, "vCPU_hours": 2.3, "longest_run": "Our DFT code, LDA relaxation (32 atoms, 16 k-points, 10 steps): 91 s on 16 vCPUs (Intel Xeon)"}], "GGAs": [{"method": "AM05", "program": "VASP 6.6.1", "caution": "Some of these results are doubtful; see the notes after them.", "values": {"formation energy": -0.552}, "volume_above_measured_percent": 2.1}, {"method": "BLYP", "program": "our DFT code", "caution": "Some of these results are doubtful; see the notes after them.", "values": {"formation energy": -0.623}, "volume_above_measured_percent": 18.5, "vCPU_hours": 2.1, "longest_run": "Our DFT code, BLYP relaxation (32 atoms, 12 k-points, 7 steps): 99 s on 16 vCPUs (Intel Xeon)"}, {"method": "PBE", "program": "VASP 6.6.1", "caution": "Some of these results are doubtful; see the notes after them.", "values": {"formation energy": -0.582}, "volume_above_measured_percent": 7.3}, {"method": "PBE", "program": "our DFT code", "caution": "Some of these results are doubtful; see the notes after them.", "values": {"formation energy": -0.584}, "volume_above_measured_percent": 7.3, "vCPU_hours": 0.77, "longest_run": "Our DFT code, PBE single point with band energies (32 atoms, 16 k-points, bands at 41 k-points): 39 s on 16 vCPUs (AMD EPYC)"}, {"method": "PBEsol", "program": "our DFT code", "values": {"formation energy": -0.531}, "volume_above_measured_percent": -1.7, "vCPU_hours": 0.92, "longest_run": "Our DFT code, PBEsol single point (32 atoms, 16 k-points, spin-polarised): 59 s on 16 vCPUs (Intel Xeon)"}, {"method": "PBEsol", "program": "VASP 6.6.1", "values": {"formation energy": -0.527}, "volume_above_measured_percent": -1.5}, {"method": "revPBE", "program": "our DFT code", "caution": "Some of these results are doubtful; see the notes after them.", "values": {"formation energy": -0.583}, "volume_above_measured_percent": 15.5, "vCPU_hours": 2.3, "longest_run": "Our DFT code, revPBE relaxation (32 atoms, 16 k-points, 11 steps): 1.8 min on 16 vCPUs (Intel Xeon)"}, {"method": "RPBE", "program": "our DFT code", "caution": "Some of these results are doubtful; see the notes after them.", "values": {"formation energy": -0.588}, "volume_above_measured_percent": 19.0, "vCPU_hours": 1.8, "longest_run": "Our DFT code, RPBE relaxation (32 atoms, 9 k-points, 11 steps): 84 s on 16 vCPUs (Intel Xeon)"}], "GGAs with dispersion forces": [{"method": "BEEF-vdW", "program": "VASP 6.6.1", "values": {"formation energy": -0.609}, "volume_above_measured_percent": 10.0}, {"method": "optB86b-vdW", "program": "VASP 6.6.1", "caution": "Some of these results are doubtful; see the notes after them.", "values": {"formation energy": -0.552}, "volume_above_measured_percent": 0.2}, {"method": "optB88-vdW", "program": "VASP 6.6.1", "values": {"formation energy": -0.575}, "volume_above_measured_percent": 2.6}, {"method": "PBE+D3", "program": "our DFT code", "caution": "Some of these results are doubtful; see the notes after them.", "values": {"formation energy": -0.566}, "volume_above_measured_percent": 2.1, "vCPU_hours": 1.3, "longest_run": "Our DFT code, PBE+D3 relaxation (32 atoms, 16 k-points, 13 steps): 57 s on 16 vCPUs (AMD EPYC)"}, {"method": "rev-vdW-DF2", "program": "VASP 6.6.1", "caution": "Some of these results are doubtful; see the notes after them.", "values": {"formation energy": -0.552}, "volume_above_measured_percent": 1.1}, {"method": "revPBE+D3", "program": "our DFT code", "caution": "Some of these results are doubtful; see the notes after them.", "values": {"formation energy": -0.579}, "volume_above_measured_percent": 0.9, "vCPU_hours": 2.6, "longest_run": "Our DFT code, revPBE+D3 relaxation (32 atoms, 16 k-points, 13 steps): 2.3 min on 16 vCPUs (Intel Xeon)"}, {"method": "rVV10", "program": "VASP 6.6.1", "caution": "Some of these results are doubtful; see the notes after them.", "values": {"formation energy": -0.542}, "volume_above_measured_percent": 3.7}, {"method": "vdW-DF-cx", "program": "VASP 6.6.1", "caution": "Some of these results are doubtful; see the notes after them.", "values": {"formation energy": -0.534}, "volume_above_measured_percent": -2.3}, {"method": "vdW-DF2", "program": "VASP 6.6.1", "values": {"formation energy": -0.6}, "volume_above_measured_percent": 14.7}, {"method": "vdW-DF3-opt2", "program": "VASP 6.6.1", "caution": "Some of these results are doubtful; see the notes after them.", "values": {"formation energy": -0.544}, "volume_above_measured_percent": 0.1}], "meta-GGAs": [{"method": "LAK", "program": "VASP 6.6.1", "values": {"formation energy": -0.744}, "volume_above_measured_percent": 8.6}, {"method": "MS2", "program": "VASP 6.6.1", "values": {"formation energy": -0.558}, "volume_above_measured_percent": 0.4}, {"method": "OFR2", "program": "VASP 6.6.1", "notes": ["In our tests this functional took one or more elements, which it isn't run on, to energies that seem too low by over 0.1 eV per atom. A compound could do the same."], "values": {"formation energy": -0.607}, "volume_above_measured_percent": -1.4}, {"method": "revTPSS", "program": "VASP 6.6.1", "notes": ["In our tests this functional took one or more elements, which it isn't run on, to energies that seem too low by over 0.1 eV per atom. A compound could do the same."], "values": {"formation energy": -0.573}, "volume_above_measured_percent": 1.1}, {"method": "r²SCAN", "program": "our DFT code", "values": {"formation energy": -0.694, "cohesive energy": 3.19}, "volume_above_measured_percent": 2.2, "vCPU_hours": 1.6, "longest_run": "Our DFT code, r²SCAN relaxation (32 atoms, 16 k-points, 10 steps): 1.9 min on 16 vCPUs (AMD EPYC)"}, {"method": "r²SCAN", "program": "VASP 6.6.1", "values": {"formation energy": -0.692, "cohesive energy": 3.19}, "volume_above_measured_percent": 2.2}, {"method": "r²SCAN", "program": "ABINIT 10.8.3", "values": {"formation energy": -0.697}, "volume_above_measured_percent": 2.2}, {"method": "r²SCAN+D3", "program": "our DFT code", "caution": "Some of these results are doubtful; see the notes after them.", "values": {"formation energy": -0.688}, "volume_above_measured_percent": 1.7, "vCPU_hours": 2.3, "longest_run": "Our DFT code, r²SCAN+D3 relaxation (32 atoms, 16 k-points, 9 steps): 2.4 min on 16 vCPUs (Intel Xeon)"}, {"method": "r²SCAN+D4", "program": "our DFT code", "values": {"formation energy": -0.696}, "volume_above_measured_percent": 5.0, "vCPU_hours": 2.4, "longest_run": "Our DFT code, r²SCAN+D4 relaxation (32 atoms, 48 k-points, 3 steps): 1.7 min on 16 vCPUs (Intel Xeon)"}, {"method": "r²SCAN+rVV10", "program": "our DFT code", "values": {"formation energy": -0.673, "cohesive energy": 3.37}, "volume_above_measured_percent": -1.0, "vCPU_hours": 1.1, "longest_run": "Our DFT code, r²SCAN+rVV10 relaxation (32 atoms, 16 k-points, 8 steps): 38 s on 16 vCPUs (AMD EPYC)"}, {"method": "r²SCAN-L", "program": "VASP 6.6.1", "notes": ["In our tests this functional took one or more elements, which it isn't run on, to energies that seem too low by over 0.1 eV per atom. A compound could do the same."], "values": {"formation energy": -0.676}, "volume_above_measured_percent": 3.9}, {"method": "r²SCAN+rVV10, corrected for spin–orbit coupling", "program": "our DFT code", "structure_from": "r²SCAN+rVV10", "spin_orbit_shift_from": {"formation energy": "r²SCAN+rVV10+SOC in our DFT code"}, "values": {"formation energy": -0.633}, "vCPU_hours": 0.31, "longest_run": "Our DFT code, r²SCAN+rVV10+SOC single point with band energies (32 atoms, 9 k-points, bands at 14 k-points): 70 s on 16 vCPUs (AMD EPYC)"}, {"method": "r²SCAN, corrected for spin–orbit coupling", "program": "our DFT code", "structure_from": "r²SCAN", "spin_orbit_shift_from": {"formation energy": "r²SCAN+SOC in our DFT code"}, "values": {"formation energy": -0.654}, "vCPU_hours": 0.33, "longest_run": "Our DFT code, r²SCAN+SOC single point with band energies (32 atoms, 9 k-points, bands at 11 k-points): 75 s on 16 vCPUs (AMD EPYC)"}], "hybrid functionals": [{"method": "B3LYP", "program": "our DFT code", "caution": "Some of these results are doubtful; see the notes after them.", "values": {"formation energy": -0.723}, "volume_above_measured_percent": 13.6, "vCPU_hours": 3.6, "longest_run": "Our DFT code, B3LYP relaxation (32 atoms, 9 k-points, 8 steps): 2.9 min on 32 vCPUs (AMD EPYC)"}, {"method": "HSE06", "program": "our DFT code", "values": {"formation energy": -0.677}, "volume_above_measured_percent": 5.0, "vCPU_hours": 2.8, "longest_run": "Our DFT code, r²SCAN relaxation (32 atoms, 16 k-points, 10 steps): 1.9 min on 16 vCPUs (AMD EPYC)"}, {"method": "HSE06", "program": "VASP 6.6.1", "values": {"formation energy": -0.681}, "volume_above_measured_percent": 4.7}, {"method": "HSE06+D3", "program": "our DFT code", "caution": "Some of these results are doubtful; see the notes after them.", "values": {"formation energy": -0.661}, "volume_above_measured_percent": 0.4, "vCPU_hours": 4.3, "longest_run": "Our DFT code, HSE06+D3 relaxation (32 atoms, 9 k-points, 12 steps): 3.9 min on 32 vCPUs (Intel Xeon)"}, {"method": "HSEsol", "program": "our DFT code", "values": {"formation energy": -0.65}, "volume_above_measured_percent": -1.2, "vCPU_hours": 17, "longest_run": "Our DFT code, HSEsol relaxation (32 atoms, 9 k-points, 8 steps): 23 min on 32 vCPUs (AMD EPYC)"}, {"method": "PBE0", "program": "our DFT code", "values": {"formation energy": -0.693}, "volume_above_measured_percent": 4.6, "vCPU_hours": 3.7, "longest_run": "Our DFT code, PBE0 relaxation (32 atoms, 9 k-points, 7 steps): 2.1 min on 32 vCPUs (AMD EPYC)"}, {"method": "r²SCAN0", "program": "our DFT code", "values": {"formation energy": -0.767}, "volume_above_measured_percent": 1.9, "vCPU_hours": 3.5, "longest_run": "Our DFT code, r²SCAN0 relaxation (32 atoms, 9 k-points, 7 steps): 2.2 min on 32 vCPUs (AMD EPYC)"}, {"method": "r²SCANh", "program": "our DFT code", "values": {"formation energy": -0.725}, "volume_above_measured_percent": 2.1, "vCPU_hours": 3.6, "longest_run": "Our DFT code, r²SCANh relaxation (32 atoms, 9 k-points, 6 steps): 2.7 min on 32 vCPUs (Intel Xeon)"}, {"method": "HSE06, corrected for spin–orbit coupling", "program": "our DFT code", "structure_from": "HSE06", "spin_orbit_shift_from": {"formation energy": "r²SCAN+SOC in our DFT code"}, "values": {"formation energy": -0.638}, "vCPU_hours": 2.5, "longest_run": "Our DFT code, HSE06+SOC single point with band energies (32 atoms, 9 k-points, bands at 1 k-point): 16 min on 8 vCPUs (AMD EPYC)"}]}, "without_a_value": [{"methods": ["SCAN in VASP"], "why": "It gave no result. The electrons did not reach self-consistency."}], "notes_on_the_results": {"notes_on_several_methods": [{"methods": ["AM05", "BLYP", "PBE", "revPBE", "RPBE", "optB86b-vdW", "PBE+D3", "rev-vdW-DF2", "revPBE+D3", "rVV10", "vdW-DF-cx", "vdW-DF3-opt2", "B3LYP", "HSE06 in VASP 6.6.1", "HSE06+D3"], "note": "Its relaxation moved far from the starting structure, so its bonding may differ from the real crystal's."}, {"methods": ["PBE+D3", "revPBE+D3", "r²SCAN+D3", "HSE06+D3"], "note": "D3's coefficients change steeply with this crystal's size, which may have given it a false cell, energy, modulus or magnetic order."}]}}